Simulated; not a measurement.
{"formula": "Ti5B2Sb", "space_group": "I4/mcm", "property": "a calculation that gave no result", "of": {"calculation": "magnetocrystalline anisotropy", "settings": {"functional": "r2SCAN", "self-consistent": false}}, "method": {"name": "magnetocrystalline anisotropy, for the crystal as relaxed in r²SCAN", "program": "dft"}, "notes": ["The remaining notes are on the crystal's structure and ground state.", "r²SCAN can give a metal moments that are too large, or that the real one lacks, and can choose the wrong order."], "structure": {"cell": {"a": 6.197, "c": 12.165}, "sites": [["Ti", "4c", 0, 0, 0], ["Ti", "16l", 0.1717, 0.6717, 0.1241], ["B", "8h", 0.3889, 0.8889, 0], ["Sb", "4a", 0, 0, 0.25]], "relaxed_in": "r²SCAN", "starting_structure": "a calculated one from the Alexandria database"}, "ground_state": {"method": "r²SCAN", "program": "dft", "energy_above_hull_meV_per_atom": 72, "magnetic_order": "ferromagnetic"}, "notes_on_the_results": {"notes": ["The anisotropy is not settled, since the spins' response to spin–orbit coupling could not be solved."]}, "run_times": {"this_calculation": ["r²SCAN single point with force-theorem magnetic anisotropy, stopped by an error (16 atoms, 6×6×6 k-mesh, spin-polarised): 55 s on 16 vCPUs (Intel Xeon)."]}}